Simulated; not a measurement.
{"formula": "Ba6RhS2Br3", "space_group": "C2/m", "property": "magnetic ground state among collinear orders", "method": {"name": "r²SCAN+rVV10", "program": "dft", "known_error": "On metals with no moment on V to Ni or in an f shell in our tests, it told rightly whether a magnet has a net moment or is an antiferromagnet in 4 of 7, gave moments to 7 of 18 that have no magnetic order, and made weak magnets' moments several times too large. Its competing phases and elements may have used any of our builds. Put on one zero, their energies agreed within 0.13 meV per atom in nine of ten, but about one magnetic run in fifty ended in another state."}, "notes": ["The moments are spins alone, and a site's is that within a sphere whose radius is about 0.4 of its atom's shortest bond.", "A label such as Ba1 counts that element's sites, in the structure's order."], "caution": "Some of these results are doubtful; see the notes after them.", "values": {"magnetic_order": "antiferromagnetic", "kind_of_order_is_decided_in_this_method": false, "net_moment_μB_per_formula_unit": 0.0, "site_moments_μB": {"Ba1": [0.06, -0.06], "Ba2": [0.04, -0.04], "Rh": [0.09, -0.09], "S": [0.01, -0.01], "Br1": [0.01, -0.01], "Br2": [0.01, -0.01]}, "list_of_orders": [{"order": "spins opposed in half of the Rh–Rh pairs at 7.89 Å and all at 8.22 Å", "energy_meV_per_magnetic_atom": -5.1}, {"order": "the ground state's order (spins opposed in all of the Rh–Rh pairs at 7.89 Å and none at 8.22 Å)", "energy_meV_per_magnetic_atom": -1.4}, {"order": "spins opposed in none of the Rh–Rh pairs at 7.89 Å and all at 8.22 Å", "energy_meV_per_magnetic_atom": -0.6}, {"order": "parallel spins", "energy_meV_per_magnetic_atom": 0}]}, "structure": {"cell": {"a": 7.958, "b": 13.633, "c": 8.219, "beta": 109.59}, "sites": [["Ba", "4i", 0.2584, 0, 0.7778], ["Ba", "8j", 0.2295, 0.1579, 0.2122], ["Rh", "2a", 0, 0, 0], ["S", "4g", 0, 0.3315, 0], ["Br", "2d", 0, 0.5, 0.5], ["Br", "4h", 0, 0.1738, 0.5]], "relaxed_in": "r²SCAN+rVV10", "starting_structure": "a calculated one from the Alexandria database"}, "ground_state": {"method": "r²SCAN+rVV10", "program": "dft", "energy_above_hull_meV_per_atom": 15}, "notes_on_the_results": {"notes": ["By their coarse meshes of k-points, the list's energies can be several meV off.", "The magnetic order is undecided, since the lowest states are too close to rank with confidence. One of them has a net moment of 1.8 μB per formula unit, and the values are for another. Spins are opposed in all of the Rh–Rh pairs at 7.89 Å and in none at 7.96 Å. Each spin is spread over several atoms or lies between them. The spin density's absolute value adds up to 1.69 μB per formula unit, and the moments within atomic spheres, without their signs, to 0.45. The state that counts as parallel spins has a net moment of 1.79 μB per formula unit. DFT often gives a metal weak moments that the real one lacks, so this one's may not be real.", "This is the lowest state found from 17 collinear starts. The list's distances and energies, per Rh, are from rougher runs with fewer k-points, on the structure relaxed from parallel spins. With the full k-points, and relaxed only where that promised a gain, this state lies 5.6 meV per Rh below parallel spins. Relaxing this order promised next to no gain, so its structure is the one to which the parallel start relaxed. Most of the moment lies outside the spheres of the atoms that count as magnetic, so these energies aren't couplings between those atoms' spins. The list leaves out the starts that lost their opposed spins, or that were compared only on other k-points, and some higher states. With the full k-points, the start that is lowest in the list ends 1.8 meV per Rh above this order, before either is relaxed. On the structure relaxed from parallel spins, this order lies 5.6 meV per Rh below them with the full k-points, and 6.0 below them with a finer mesh."]}}